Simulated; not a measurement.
{"formula": "RbPbIO6", "space_group": "P6_322", "property": "band gap under pressure", "method": {"name": "r²SCAN, from cells of slightly less and more volume with the shape and atoms relaxed, at 0 K", "program": "dft", "known_error": "In our tests of r²SCAN on nine mostly stiff crystals without moments, the gap's dE/d ln V was on average 1.0 eV from the measured one and its dE/dP 7 meV per GPa, though a soft crystal's error per GPa can be many times that."}, "notes": ["The slopes leave out spin–orbit coupling, which can change them.", "The remaining notes are on the crystal's structure and ground state.", "The gap in r²SCAN is typically 20 to 30% too narrow, by our tests."], "structure": {"cell": {"a": 5.469, "c": 12.496}, "sites": [["Rb", "2a", 0, 0, 0], ["Pb", "2c", "1/3", "2/3", 0.25], ["I", "2d", "1/3", "2/3", 0.75], ["O", "12i", 0.039, 0.3994, 0.8387]], "relaxed_in": "r²SCAN", "starting_structure": "a calculated one from the Materials Project"}, "values": {"gap_slope_with_pressure_meV_per_GPa": 45.6, "gap_slope_with_log_volume_eV": -1.58, "least_direct_gap_slope_with_log_volume_eV": -1.96, "hydrostatic_bulk_modulus_GPa": 34.7}, "ground_state": {"method": "r²SCAN", "program": "dft", "energy_above_hull_meV_per_atom": 33, "band_gap_eV": 2.05, "band_gap_with_spin_orbit_eV": 2.07, "magnetic_order": "none"}, "notes_on_the_results": {"notes": ["With 2% less and more volume (steps of 0.02 in ln V), and the shape and atoms relaxed, the pressure changes by +0.74 and −0.65 GPa, which is a bulk modulus of 34.7 GPa. Each 1% of volume changes a by 0.10% and c by 0.80%.", "The r²SCAN gap changes by +32 meV when squeezed and by −32 meV when stretched, so dE/d ln V is −1.58 eV and dE/dP is 45.6 meV per GPa.", "The least direct gap changes by +40 meV when squeezed and by −39 meV when stretched, so its dE/d ln V is −1.96 eV and its dE/dP is 56.6 meV per GPa."]}, "run_times": {"this_property": ["r²SCAN relaxation in a fixed cell, 5 runs (18 atoms, 147 k-points): from 12 s (1 step) to 21 s (4 steps) on 16 vCPUs (AMD EPYC), summing to 85 s.", "r²SCAN single point with band energies, 3 runs (18 atoms, 50 k-points, bands at 36 k-points): 9 to 14 s each on 16 vCPUs (AMD EPYC), summing to 35 s.", "Together these used 32 vCPU-minutes."]}}